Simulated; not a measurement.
{"material": "La₄Rh₃ on O-terminated diamond(001)", "family": "contacts to diamond", "design": {"semiconductor": "diamond", "face": "(001)", "contact": "La4Rh3", "termination": "O"}, "name": "La₄Rh₃ on O-terminated diamond(001)", "semiconductor": "diamond", "semiconductor_face": "(001)", "contact": "La4Rh3", "contact_structure": "relaxed from COD 1541074", "contact_space_group": "I-43d", "spin": "none, so any magnetic order is left out", "terminating_element": "O", "segregated_element": null, "method": "Periodic cells of alternating semiconductor and contact, each with two interfaces and its own orientation of the contact, which takes the strain. The learned potential PET-MAD chose each cell's endings and arrangement. Our DFT code then relaxed all but the semiconductor's middle in r²SCAN (PAW, 480 eV). A barrier joins r²SCAN's Fermi level to the bulk's HSE06 band edges through the electrostatic potential in that middle, with spin–orbit coupling in the valence edge. It and the interface energy are means of the cell's two interfaces. The interface energy is against the bulk semiconductor and the strained contact, whose strain energy is the learned potential's, at the chemical potentials given, which are in the middle of any range that is left free, and against the pure element for any added atoms. That with no reservoir has each cell at the potentials that favour it least, of those that the two crystals allow. A relaxation has settled once its forces are under 0.12 eV/Å and the next step promises under 0.03 eV, or once they are under 0.35 eV/Å and two steps have gained under 0.03 eV.", "check_against_measurements": {"summary": "This method failed its comparison with measurements on such contacts. Against published hole barriers of 38 contacts on bare or terminated diamond, it was 0.62 eV off (root mean square), and 0.31 eV too high on average. The difference between two contacts or terminations was 0.66 eV off, which ties with the 0.67 eV of predicting none. Compounds and interface energies are unchecked. That comparison came before terminated faces were made to keep their order, and a rerun of most of those cases was no better. The calculated gap is 5.30 eV, against a measured 5.47 (as quoted by Baumann and Nemanich, Journal of Applied Physics 83, 2072, 1998). So these values are this method's, and aren't known to be a real contact's.", "properties": {}}, "notes": ["with one cell, the barrier is that of the arrangement found, and another search could give a different one", "the interface energy includes the added atoms' binding, against their own gas or crystal, so it can be negative", "every interface is clean and at 0 K; the search lets the outer 3 to 4 Å of each crystal mix, which for a reactive metal can take up most or all of the contact, as that may be only 11 Å thick", "the search is short and can miss the lowest arrangement, and the barriers have no image lowering or band bending", "the k-mesh is shifted to leave out the zone's centre, so states at a band's very edge aren't sampled; a negative barrier means that the Fermi level lies in the band, and its size is rough", "VASP supplied the band edges' small steps from the k-mesh to the true extrema, and the spin–orbit shift", "each face has one terminating atom for each of its outer atoms, and the search favoured arrangements that keep that layer on it under the contact"], "electron_barrier_eV": 3.15, "hole_barrier_eV": 2.15, "hse06_band_gap_eV": 5.3, "interface_energy_J_per_m2": -4.37, "interface_energy_with_no_reservoir_J_per_m2": -4.25, "values_are": "means over the cells", "cells_without_a_result": 0, "barrier_standard_error_eV": 0.52, "barrier_standard_error_is": "from the 0.52 eV by which such a contact's cells usually scatter", "chemical_potentials_against_the_elements_eV": {"C": 0.0, "La": -0.65, "Rh": -0.87}, "cells": [{"contact_face": "(110)", "contact_strains_percent": [2.9, -3.0], "area_angstrom2": 57.1, "formula": "C180La16O18Rh11", "electron_barrier_eV": 3.15, "hole_barrier_eV": 2.15, "interface_energy_J_per_m2": -4.37, "rough_electron_barriers_at_the_semiconductors_upper_and_lower_faces_from_the_field_in_its_middle_eV": [3.2, 3.09], "k_mesh": [4, 4, 1], "largest_force_eV_per_angstrom": 0.139, "relaxation_settled": true, "thickest_mixed_layer_angstrom": 0.0, "contact_atoms": 27, "contact_atoms_over_3.6_angstrom_from_the_semiconductors": 19, "structure_from_the_learned_potential": {"lattice_angstrom": [[-7.553, 0.0, 0.0], [-2.518, -7.553, 0.0], [-2.411, -1.223, 32.816]], "species": ["La", "Rh", "Rh", "Rh", "La", "La", "La", "La", "O", "O", "O", "O", "O", "O", "O", "O", "O", "C", "C", "C", "C", "C", "C", "C", "C", "C", "C", "C", "C", "C", "C", "C", "C", "C", "C", "C", "C", "C", "C", "C", "C", "C", "C", "C", "C", "C", "C", "C", "C", "C", "C", "C", "C", "C", "C", "C", "C", "C", "C", "C", "C", "C", "C", "C", "C", "C", "C", "C", "C", "C", "C", "C", "C", "C", "C", "C", "C", "C", "C", "C", "C", "C", "C", "C", "C", "C", "C", "C", "C", "C", "C", "C", "C", "C", "C", "C", "C", "C", "C", "C", "C", "C", "C", "C", "C", "C", "C", "C", "C", "C", "C", "C", "C", "C", "C", "C", "C", "C", "C", "C", "C", "C", "C", "C", "C", "C", "C", "C", "C", "C", "C", "C", "C", "C", "C", "C", "C", "C", "C", "C", "C", "C", "C", "C", "C", "C", "C", "C", "C", "C", "C", "C", "C", "C", "C", "C", "C", "C", "C", "C", "C", "C", "C", "C", "C", "C", "C", "C", "C", "C", "C", "C", "C", "C", "C", "C", "C", "C", "C", "C", "C", "C", "C", "C", "C", "C", "C", "C", "C", "C", "C", "C", "C", "C", "C", "C", "C", "O", "O", "O", "O", "O", "O", "O", "O", "O", "La", "La", "La", "La", "Rh", "Rh", "Rh", "Rh", "Rh", "La", "La", "La", "Rh", "La", "Rh", "Rh", "La", "La", "La"], "cartesian_positions_angstrom": [[-5.942, -5.611, -12.865], [-3.601, -6.689, -11.841], [-8.437, -4.003, -11.985], [-4.693, -1.054, -11.677], [-8.72, -6.693, -10.035], [-3.196, -3.859, -10.076], [-6.748, -3.449, -9.867], [-2.609, -0.217, -9.51], [-7.656, -5.001, -8.445], [-7.049, -7.497, -8.391], [-2.512, -2.41, -8.394], [-2.562, -5.16, -8.377], [-5.12, -5.176, -8.35], [-7.608, -2.306, -8.338], [-5.024, -2.548, -8.316], [-6.507, -0.05, -7.799], [-3.631, -7.512, -7.75], [-7.701, -7.558, -7.216], [-8.015, -5.025, -7.119], [-5.047, -5.082, -7.114], [-5.05, -2.545, -7.103], [-2.385, -0.008, -7.07], [-2.118, -5.057, -7.076], [-2.092, -2.487, -7.073], [-8.006, -2.462, -7.049], [-0.013, 0.003, -6.932], [-5.045, -3.806, -6.304], [-5.033, -1.271, -6.303], [-7.624, -6.291, -6.281], [-5.018, -6.305, -6.26], [-7.657, -3.775, -6.265], [-2.445, -3.762, -6.262], [-2.45, -1.251, -6.229], [-2.486, -6.275, -6.16], [-7.614, -1.266, -6.149], [-6.32, -6.291, -5.395], [-6.344, -3.788, -5.386], [-3.754, -1.266, -5.384], [-3.749, -3.781, -5.39], [-6.308, -1.29, -5.347], [-3.768, -6.252, -5.322], [-8.812, -6.32, -5.287], [-1.271, -3.772, -5.286], [-1.261, -1.241, -5.252], [-6.307, -5.048, -4.481], [-6.301, -7.557, -4.485], [-3.76, -2.517, -4.478], [-6.291, -2.527, -4.465], [-3.779, -5.018, -4.453], [-6.284, -0.02, -4.439], [-8.802, -5.036, -4.421], [-3.781, -7.532, -4.424], [-1.27, -2.522, -4.404], [-2.518, -5.036, -3.561], [-2.518, -2.518, -3.561], [-7.553, -5.036, -3.561], [-7.553, -2.518, -3.561], [-7.553, 0.0, -3.561], [-5.036, -5.036, -3.561], [-5.036, -2.518, -3.561], [-5.036, 0.0, -3.561], [-2.518, 0.0, -3.561], [-2.518, -3.777, -2.67], [-2.518, -1.259, -2.67], [-7.553, -3.777, -2.67], [-7.553, -1.259, -2.67], [-2.518, -6.294, -2.67], [-5.036, -3.777, -2.67], [-5.036, -1.259, -2.67], [-7.553, -6.294, -2.67], [-5.036, -6.294, -2.67], [-8.812, -6.294, -1.78], [-1.259, -3.777, -1.78], [-6.294, -6.294, -1.78], [-6.294, -3.777, -1.78], [-6.294, -1.259, -1.78], [-3.777, -6.294, -1.78], [-3.777, -3.777, -1.78], [-3.777, -1.259, -1.78], [-1.259, -1.259, -1.78], [-8.812, -5.036, -0.89], [-1.259, -2.518, -0.89], [-6.294, -5.036, -0.89], [-6.294, -2.518, -0.89], [-6.294, 0.0, -0.89], [-3.777, -5.036, -0.89], [-3.777, -2.518, -0.89], [-3.777, 0.0, -0.89], [-1.259, 0.0, -0.89], [-7.553, -7.553, 0.0], [-7.553, -5.036, 0.0], [-5.036, -7.553, 0.0], [-5.036, -5.036, 0.0], [-5.036, -2.518, 0.0], [-2.518, -7.553, 0.0], [-2.518, -5.036, 0.0], [-2.518, -2.518, 0.0], [-7.553, -2.518, 0.0], [-7.553, -6.294, 0.89], [-7.553, -3.777, 0.89], [-5.036, -6.294, 0.89], [-5.036, -3.777, 0.89], [-5.036, -1.259, 0.89], [-2.518, -6.294, 0.89], [-2.518, -3.777, 0.89], [-2.518, -1.259, 0.89], [-7.553, -1.259, 0.89], [-3.777, -1.259, 1.78], [-6.294, -6.294, 1.78], [-1.259, -1.259, 1.78], [-3.777, -6.294, 1.78], [-3.777, -3.777, 1.78], [-6.294, -1.259, 1.78], [-8.812, -6.294, 1.78], [-8.812, -3.777, 1.78], [-6.294, -3.777, 1.78], [-6.294, -7.553, 2.67], [-6.294, -5.036, 2.67], [-3.777, -7.553, 2.67], [-3.777, -5.036, 2.67], [-3.777, -2.518, 2.67], [-8.812, -7.553, 2.67], [-8.812, -5.036, 2.67], [-1.259, -2.518, 2.67], [-6.294, -2.518, 2.67], [-2.518, -2.518, 3.561], [-2.518, 0.0, 3.561], [-7.553, -2.518, 3.561], [-2.518, -7.553, 3.561], [-2.518, -5.036, 3.561], [-5.036, -2.518, 3.561], [-7.553, -7.553, 3.561], [-7.553, -5.036, 3.561], [-5.036, -5.036, 3.561], [-2.516, -1.256, 4.451], [-7.561, -3.784, 4.448], [-7.557, -6.293, 4.444], [-7.553, -1.26, 4.452], [-5.044, -3.775, 4.451], [-5.028, -6.296, 4.448], [-2.516, -3.779, 4.456], [-2.516, -6.296, 4.451], [-5.044, -1.251, 4.446], [-3.781, -1.259, 5.333], [-3.779, -3.784, 5.329], [-6.295, -6.292, 5.322], [-6.31, -3.783, 5.338], [-8.815, -6.295, 5.343], [-6.304, -1.249, 5.345], [-1.254, -1.263, 5.335], [-8.808, -3.779, 5.351], [-3.766, -6.3, 5.336], [-3.774, -2.525, 6.207], [-6.311, -2.508, 6.224], [-6.296, -5.043, 6.231], [-3.781, 0.011, 6.214], [-3.772, -5.044, 6.214], [-1.261, -2.524, 6.228], [-1.256, -0.008, 6.22], [-8.809, -5.049, 6.252], [-8.814, -7.54, 6.254], [-5.031, -5.04, 7.073], [-5.039, -2.501, 7.07], [-2.51, -0.005, 7.079], [-2.512, -2.544, 7.096], [-7.543, -7.535, 7.124], [-2.523, -5.056, 7.139], [-7.57, -2.516, 7.148], [-7.549, -5.041, 7.152], [-0.021, 0.002, 7.162], [-5.04, -3.758, 7.903], [-5.045, -6.296, 7.946], [-2.505, -1.289, 7.955], [-5.017, -1.222, 7.974], [-2.535, -3.81, 8.014], [-7.524, -6.294, 8.055], [-2.579, -6.3, 8.069], [-7.532, -3.786, 8.055], [-7.58, -1.262, 8.065], [-3.845, -3.777, 8.807], [-3.733, -1.245, 8.821], [-6.226, -3.759, 8.886], [-6.272, -1.276, 8.903], [-6.226, -6.287, 8.933], [-3.887, -6.278, 8.934], [-1.314, -1.254, 8.959], [-8.814, -6.312, 8.966], [-1.261, -3.778, 8.966], [-3.793, -2.511, 9.599], [-4.239, -4.97, 9.727], [-5.883, -4.997, 9.732], [-6.15, -2.518, 9.732], [-6.29, -0.054, 9.75], [-3.362, -0.029, 9.753], [-8.858, -5.055, 9.78], [-4.218, -7.527, 9.8], [-1.407, -2.526, 9.88], [-4.893, -2.449, 10.421], [-2.728, -2.567, 10.457], [-6.32, -0.144, 10.969], [-3.861, -4.804, 11.008], [-8.946, -5.054, 10.997], [-6.337, -4.917, 11.043], [-8.312, -2.489, 11.053], [-3.768, -0.121, 11.066], [-3.845, -7.475, 11.121], [-6.381, -2.728, 12.189], [-7.367, -6.38, 12.623], [-2.352, -1.558, 12.625], [-3.339, -5.799, 12.8], [-8.328, -4.246, 14.262], [-3.325, -3.428, 15.131], [-4.841, -1.304, 14.474], [-7.356, -0.375, 14.384], [-5.066, -7.232, 14.791], [-5.568, -4.761, 15.766], [-1.795, -5.989, 16.232], [-0.724, -2.205, 16.099], [-3.252, -3.968, 17.88], [-4.342, -0.963, 16.86], [-7.264, -5.08, 18.002], [-7.128, -1.036, 18.343], [-4.518, -6.696, 19.006], [-5.391, -3.241, 19.448], [-1.648, -2.868, 19.634]]}, "structure_relaxed_in_r2scan": {"lattice_angstrom": [[-7.553, 0.0, 0.0], [-2.518, -7.553, 0.0], [-2.405, -0.944, 33.106]], "species": ["La", "Rh", "Rh", "Rh", "La", "La", "La", "La", "O", "O", "O", "O", "O", "O", "O", "O", "O", "C", "C", "C", "C", "C", "C", "C", "C", "C", "C", "C", "C", "C", "C", "C", "C", "C", "C", "C", "C", "C", "C", "C", "C", "C", "C", "C", "C", "C", "C", "C", "C", "C", "C", "C", "C", "C", "C", "C", "C", "C", "C", "C", "C", "C", "C", "C", "C", "C", "C", "C", "C", "C", "C", "C", "C", "C", "C", "C", "C", "C", "C", "C", "C", "C", "C", "C", "C", "C", "C", "C", "C", "C", "C", "C", "C", "C", "C", "C", "C", "C", "C", "C", "C", "C", "C", "C", "C", "C", "C", "C", "C", "C", "C", "C", "C", "C", "C", "C", "C", "C", "C", "C", "C", "C", "C", "C", "C", "C", "C", "C", "C", "C", "C", "C", "C", "C", "C", "C", "C", "C", "C", "C", "C", "C", "C", "C", "C", "C", "C", "C", "C", "C", "C", "C", "C", "C", "C", "C", "C", "C", "C", "C", "C", "C", "C", "C", "C", "C", "C", "C", "C", "C", "C", "C", "C", "C", "C", "C", "C", "C", "C", "C", "C", "C", "C", "C", "C", "C", "C", "C", "C", "C", "C", "C", "C", "C", "C", "C", "C", "O", "O", "O", "O", "O", "O", "O", "O", "O", "La", "La", "La", "La", "Rh", "Rh", "Rh", "Rh", "Rh", "La", "La", "La", "Rh", "La", "Rh", "Rh", "La", "La", "La"], "cartesian_positions_angstrom": [[-5.892, -5.692, -13.06], [-3.597, -6.846, -11.929], [-8.337, -4.014, -12.103], [-4.647, -1.152, -11.769], [-8.717, -6.715, -10.107], [-3.087, -3.842, -10.12], [-6.657, -3.46, -9.875], [-2.634, -0.219, -9.525], [-7.685, -5.0, -8.457], [-7.07, -7.502, -8.419], [-2.475, -2.409, -8.395], [-2.59, -5.132, -8.356], [-5.196, -5.166, -8.33], [-7.542, -2.341, -8.311], [-4.934, -2.559, -8.329], [-6.515, -0.042, -7.807], [-3.647, -7.506, -7.771], [-7.708, -7.551, -7.239], [-8.008, -5.026, -7.135], [-5.062, -5.084, -7.107], [-5.017, -2.54, -7.107], [-2.389, -0.009, -7.075], [-2.133, -5.051, -7.079], [-2.09, -2.486, -7.083], [-7.978, -2.468, -7.05], [-0.026, 0.006, -6.956], [-5.038, -3.799, -6.295], [-5.046, -1.264, -6.312], [-7.612, -6.297, -6.298], [-5.012, -6.314, -6.253], [-7.648, -3.771, -6.262], [-2.446, -3.769, -6.258], [-2.449, -1.242, -6.226], [-2.485, -6.274, -6.163], [-7.609, -1.261, -6.146], [-6.316, -6.296, -5.394], [-6.332, -3.785, -5.391], [-3.762, -1.261, -5.392], [-3.752, -3.775, -5.385], [-6.299, -1.282, -5.348], [-3.767, -6.258, -5.318], [-8.8, -6.32, -5.298], [-1.265, -3.778, -5.284], [-1.266, -1.238, -5.255], [-6.306, -5.04, -4.484], [-6.3, -7.557, -4.484], [-3.776, -2.515, -4.482], [-6.293, -2.528, -4.469], [-3.773, -5.019, -4.454], [-6.288, -0.015, -4.44], [-8.805, -5.041, -4.424], [-3.78, -7.536, -4.422], [-1.262, -2.516, -4.413], [-2.518, -5.036, -3.561], [-2.518, -2.518, -3.561], [-7.553, -5.036, -3.561], [-7.553, -2.518, -3.561], [-7.553, 0.0, -3.561], [-5.036, -5.036, -3.561], [-5.036, -2.518, -3.561], [-5.036, 0.0, -3.561], [-2.518, 0.0, -3.561], [-2.518, -3.777, -2.67], [-2.518, -1.259, -2.67], [-7.553, -3.777, -2.67], [-7.553, -1.259, -2.67], [-2.518, -6.294, -2.67], [-5.036, -3.777, -2.67], [-5.036, -1.259, -2.67], [-7.553, -6.294, -2.67], [-5.036, -6.294, -2.67], [-8.812, -6.294, -1.78], [-1.259, -3.777, -1.78], [-6.294, -6.294, -1.78], [-6.294, -3.777, -1.78], [-6.294, -1.259, -1.78], [-3.777, -6.294, -1.78], [-3.777, -3.777, -1.78], [-3.777, -1.259, -1.78], [-1.259, -1.259, -1.78], [-8.812, -5.036, -0.89], [-1.259, -2.518, -0.89], [-6.294, -5.036, -0.89], [-6.294, -2.518, -0.89], [-6.294, 0.0, -0.89], [-3.777, -5.036, -0.89], [-3.777, -2.518, -0.89], [-3.777, 0.0, -0.89], [-1.259, 0.0, -0.89], [-7.553, -7.553, 0.0], [-7.553, -5.036, 0.0], [-5.036, -7.553, 0.0], [-5.036, -5.036, 0.0], [-5.036, -2.518, 0.0], [-2.518, -7.553, 0.0], [-2.518, -5.036, 0.0], [-2.518, -2.518, 0.0], [-7.553, -2.518, 0.0], [-7.553, -6.294, 0.89], [-7.553, -3.777, 0.89], [-5.036, -6.294, 0.89], [-5.036, -3.777, 0.89], [-5.036, -1.259, 0.89], [-2.518, -6.294, 0.89], [-2.518, -3.777, 0.89], [-2.518, -1.259, 0.89], [-7.553, -1.259, 0.89], [-3.777, -1.259, 1.78], [-6.294, -6.294, 1.78], [-1.259, -1.259, 1.78], [-3.777, -6.294, 1.78], [-3.777, -3.777, 1.78], [-6.294, -1.259, 1.78], [-8.812, -6.294, 1.78], [-8.812, -3.777, 1.78], [-6.294, -3.777, 1.78], [-6.294, -7.553, 2.67], [-6.294, -5.036, 2.67], [-3.777, -7.553, 2.67], [-3.777, -5.036, 2.67], [-3.777, -2.518, 2.67], [-8.812, -7.553, 2.67], [-8.812, -5.036, 2.67], [-1.259, -2.518, 2.67], [-6.294, -2.518, 2.67], [-2.518, -2.518, 3.561], [-2.518, 0.0, 3.561], [-7.553, -2.518, 3.561], [-2.518, -7.553, 3.561], [-2.518, -5.036, 3.561], [-5.036, -2.518, 3.561], [-7.553, -7.553, 3.561], [-7.553, -5.036, 3.561], [-5.036, -5.036, 3.561], [-2.516, -1.258, 4.45], [-7.558, -3.778, 4.453], [-7.554, -6.297, 4.452], [-7.556, -1.257, 4.452], [-5.039, -3.777, 4.451], [-5.035, -6.294, 4.449], [-2.516, -3.778, 4.453], [-2.515, -6.294, 4.452], [-5.039, -1.257, 4.452], [-3.776, -1.255, 5.333], [-3.774, -3.776, 5.334], [-6.298, -6.292, 5.336], [-6.306, -3.771, 5.342], [-8.812, -6.294, 5.353], [-6.305, -1.25, 5.348], [-1.255, -1.26, 5.346], [-8.81, -3.784, 5.354], [-3.769, -6.298, 5.336], [-3.777, -2.514, 6.214], [-6.31, -2.504, 6.233], [-6.302, -5.035, 6.225], [-3.777, 0.005, 6.222], [-3.773, -5.041, 6.218], [-1.256, -2.527, 6.237], [-1.254, -0.0, 6.231], [-8.81, -5.047, 6.257], [-8.817, -7.543, 6.253], [-5.039, -5.033, 7.075], [-5.042, -2.492, 7.084], [-2.51, -0.004, 7.094], [-2.514, -2.534, 7.108], [-7.548, -7.533, 7.13], [-2.52, -5.049, 7.144], [-7.566, -2.52, 7.158], [-7.549, -5.035, 7.16], [-0.014, -0.001, 7.163], [-5.046, -3.751, 7.916], [-5.041, -6.292, 7.956], [-2.505, -1.284, 7.969], [-5.022, -1.22, 7.989], [-2.533, -3.802, 8.02], [-7.525, -6.293, 8.063], [-2.558, -6.299, 8.07], [-7.54, -3.779, 8.065], [-7.576, -1.261, 8.067], [-3.844, -3.781, 8.82], [-3.738, -1.236, 8.84], [-6.229, -3.758, 8.892], [-6.277, -1.28, 8.918], [-6.223, -6.287, 8.934], [-3.871, -6.28, 8.938], [-1.313, -1.258, 8.968], [-8.812, -6.316, 8.972], [-1.27, -3.783, 8.981], [-3.804, -2.512, 9.624], [-4.226, -4.98, 9.735], [-5.897, -5.005, 9.753], [-6.161, -2.524, 9.741], [-6.3, -0.052, 9.769], [-3.366, -0.017, 9.766], [-8.838, -5.059, 9.791], [-4.204, -7.528, 9.808], [-1.41, -2.522, 9.898], [-4.907, -2.463, 10.439], [-2.732, -2.576, 10.468], [-6.323, -0.136, 10.99], [-3.846, -4.824, 11.001], [-8.907, -5.076, 11.008], [-6.342, -4.938, 11.045], [-8.312, -2.487, 11.071], [-3.78, -0.124, 11.059], [-3.832, -7.479, 11.116], [-6.4, -2.75, 12.201], [-7.274, -6.442, 12.706], [-2.322, -1.572, 12.69], [-3.173, -5.789, 12.773], [-8.197, -4.189, 14.393], [-3.09, -3.421, 15.318], [-5.007, -1.558, 14.547], [-7.343, -0.238, 14.418], [-5.075, -7.364, 14.784], [-5.405, -4.65, 15.793], [-1.775, -5.886, 16.423], [-0.499, -2.125, 16.19], [-3.328, -3.822, 18.059], [-4.197, -0.824, 16.791], [-6.986, -4.983, 18.064], [-7.116, -0.788, 18.538], [-4.536, -6.535, 19.287], [-5.269, -2.943, 19.65], [-1.508, -2.8, 19.74]]}}], "notes_on_the_results": {"notes": ["the search could add or remove atoms at the chemical potentials given, as if from a reservoir, and the interface energy includes what that gained; had the two crystals been their only source, with pure elements left over, the same cells would give −4.25 J/m², or less if those elements reacted in turn"]}, "run_times": ["structure search with the learned potential PET-MAD (225 atoms): 1,566 s on 16 vCPUs (Intel Xeon).", "r²SCAN relaxation in our DFT code (225 atoms): 609 s on 16 vCPUs (Intel Xeon).", "r²SCAN single point in our DFT code (225 atoms): 985 s on 16 vCPUs (Intel Xeon)."]}